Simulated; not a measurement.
{"formula": "NiCl2", "space_group": "R-3m", "property": "the electronic and static permittivities, Born charges and optical vibrations at Γ", "method": {"name": "the dielectric response, starting from the crystal as relaxed in r²SCANh", "program": "our DFT code", "run_in": "PBEsol+U", "as_run": ["Perturbation theory here doesn't take r²SCANh with spin, so the crystal was relaxed again in PBEsol+U, with a U of 6.2 eV on Ni. Its cell is then 2.9% larger, and its gap on the k-mesh is 2.91 eV."], "in_general": "Perturbation theory gives the electronic permittivity and Born charges, without dispersion corrections. Where it can't take the ground state's functional, the crystal is relaxed in another. Harmonic vibrations give the ions' part. Against measurements, r²SCAN's electronic permittivity was typically 5% off (HSE06's 2%), at worst 31% high or 66% low, and the top frequency 3%. Across 120 crystals, r²SCAN's static permittivity was typically 4% off below 20, and 21% above. Our DFT code gives the electrons' response and force constants. A repeat uses VASP. Our own scripts take slopes where VASP gives only forces or Berry phases, impose symmetry and sum rules, find the modes, and apply Gonze and Lee's formulas.", "caveats": ["In our tests on other crystals, without a U, PBEsol's electronic permittivity was typically 10% above measurement, and more at narrow gaps."]}, "notes": ["Our DFT code calculated the response to a field and the vibrations at Γ by perturbation theory in PBEsol+U, for the relaxed crystal, in its magnetic order."], "structure": {"cell": {"a": 3.475, "c": 18.04}, "sites": [["Ni", "3a", 0, 0, 0], ["Cl", "6c", 0, 0, 0.2602]], "relaxed_in": "r²SCANh", "starting_structure": "a measured one from the Crystallography Open Database"}, "values": {"electronic_permittivity": 3.55, "static_permittivity": 5.1, "refractive_index": 1.884, "birefringence": 0.322, "lowest_optical_vibration_at_Γ_in_cm⁻¹": 167, "highest_vibration_at_Γ_without_the_longitudinal_shift_in_cm⁻¹": 286, "highest_vibration_at_Γ_with_the_longitudinal_shift_in_cm⁻¹": 298}, "notes_on_the_results": {"notes": ["Perturbation theory here doesn't take r²SCANh with spin, so the crystal was relaxed again in PBEsol+U, with a U of 6.2 eV on Ni. Its cell is then 2.9% larger, and its gap on the k-mesh is 2.91 eV. In our tests on other crystals, without a U, PBEsol's electronic permittivity was typically 10% above measurement, and more at narrow gaps.", "Electronic permittivity ε∞, with the ions held: 3.94 in the plane of a and b and 2.77 along c, with a mean of 3.55. Well below the gap and above the vibrations, the mean gives a refractive index of 1.884, and the birefringence is 0.322, with the lower index for a field along c.", "Born charges in e, as means over directions: Ni +1.76 (principal values +0.90, +2.19 and +2.19), Cl −0.88 (principal values −1.10, −1.10 and −0.45).", "Static permittivity, with the ions free and the cell held: 6.18 in the plane of a and b and 3.00 along c, with a mean of 5.12. Of the 1.57 that the ions add to the mean, 1.49 comes from the vibration at 226 cm⁻¹ (kinetic energy 55% Ni and 45% Cl). The polar vibrations' mean frequency, weighted by what each adds and taken over inverse squares, is 228 cm⁻¹.", "Optical vibrations at Γ, without the longitudinal shift, in cm⁻¹: 167 (×2), 226* (×2), 255, 286*. Those marked * are infrared-active. The lowest one's kinetic energy is 100% Cl, and the highest one's 55% Ni and 45% Cl. With the field that a long polar wave brings, the highest frequency in any direction is 298 cm⁻¹."]}, "run_times": {"this_calculation": ["Our DFT code, PBEsol+U single point (6 atoms, 100 k-points, spin-polarised): 4 s on 4 vCPUs (AMD EPYC).", "Our DFT code, PBEsol+U relaxation, 2 runs (6 atoms, spin-polarised): 13 s (289 k-points, 2 steps) and 24 s (100 k-points, 10 steps) on 4 vCPUs (AMD EPYC).", "Our DFT code, PBEsol+U single point with band energies, 3 runs (6 atoms, 289 k-points, spin-polarised): from 9 s (bands at 57 k-points) to 10 s (bands at 60 k-points) on 4 vCPUs (AMD EPYC), summing to 28 s.", "Our DFT code, PBEsol+U DFPT Γ-point phonons, permittivity and Born charges with their ground state (6 atoms, 128 k-points, 128-point k-mesh for the field's response in a reduced basis, spin-polarised): 66 s on 16 vCPUs (AMD EPYC).", "Together these used 22 vCPU-minutes."]}}